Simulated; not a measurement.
{"subject": "Segregation of F to the coincidence interface of Ir(111) with Ta-terminated WC-type TaN(0001)", "series": ["Guests at the coincidence interface of Ir(111) with Ta-terminated WC-type TaN(0001), in which the guest changes", "F at the interfaces of Ir (fcc), in which the other material or the faces that meet changes"], "method": "Plane-wave PAW r²SCAN, at a cutoff of 570 eV, with no spin–orbit coupling, zero-point energy or entropy. The periodic cell has 187 sites and one guest for every 1.02 nm² of the interface, 10.9 Å from its images. Its size is fixed, and its second interface, whose atoms are held, is 13.4 Å away across the Ir. The learned potential PET-MAD proposed forms at the interface from 72 starts. r²SCAN relaxed 6 of those forms, mostly the likeliest to be lowest. The perfect crystal, in a cell of 108 sites, was searched likewise. The starts had the guest both on sites and in holes, and an atom that it replaces goes to the perfect crystal. A guest beside a vacancy wasn't tried, and a large one may lie lower there. Nor was it tried on the sites of the TaN or inside that, where it may lie lower. Relaxations ran to 0.015 eV/Å, looser than the program's default, on 4 k-points with a Gaussian smearing of 0.25 eV. Each energy is a single point on 25 k-points, at a smearing of 0.15 eV, with a search for lower electronic states, extrapolated to no smearing. In those the program solves a few k-points and interpolates to the rest, which isn't its default, and the search's trials take a coarser mesh. The other cells' meshes are about as dense. The other methods are such single points on r²SCAN's lowest structures, scaled to their own volume of Ir: PBEsol (510 eV, lengths × 0.9959) and RPBE (510 eV, lengths × 1.011). Neighbours are an element's atoms up to 1.25 times as far as its nearest. A segregation energy is a form's energy less that of the guest's lowest form in the perfect crystal, so a negative one means that the interface binds it. Whether the guest would dissolve or precipitate isn't tested.", "known_errors": "In our tests on 6 cases at interfaces, twice the area moved the lowest segregation energy by 0.04 eV on average (8% of the mean size, and at most 0.11 eV), and the change in the work of separation by 0.07 eV on average (8% of the mean size, and at most 0.18 eV). Harder searches on other potentials found a form over 0.05 eV lower, in the bulk or at the interface, in none of 20 random cases, and on the faces in 4 of 20. None of those tests had a compound wire or SiO2. ", "lab_check": "Too few measurements could be compared to pass or fail our segregation energies at interfaces. Against the only one, a loosely measured enthalpy at Al's interface with Al₂O₃, r²SCAN bound the guest too weakly, by 57% of the measured size.", "clean_interface": {"method": "r²SCAN", "surface_cells_of_wire_and_partner": [16, 13], "angle_between_their_shortest_lattice_vectors_deg": 13.9, "wire_strain_percent": 0, "partner_principal_strains_percent": [2.7, 2.7], "wire_thickness_A": 13.4, "partner_thickness_A": 10.9, "wire_atoms_in_a_full_layer": 16, "wire_atoms_added_at_the_interface": 0, "wires_outer_layers": [{"atoms": 16, "spacing_from_the_partners_first_layer_A": 2.27}], "pairs_across_the_interface": {"Ir-N": {"shortest_A": 3.61}, "Ir-Ta": {"shortest_A": 2.5, "within_3.73_A": {"pairs_per_nm2": 52.7, "mean_A": 3.01}}}, "work_of_separation_J_m2": 6.1, "work_of_parting_one_layer_within_the_wire_J_m2": 3.76, "found_by": "learned potentials' searches over translations and the number of the wire's atoms, with the lowest forms relaxed in r²SCAN. The orientation and termination were chosen, and the interface was kept sharp."}, "in_the_perfect_crystal": [{"form": "in place of Ir", "r²SCAN": {"site_without_the_guest": {"neighbours": "12 Ir at a mean 2.72 Å", "Voronoi_volume_A3": 14.2}, "guest_off_that_site_A": 0.55, "guest_to_neighbours_A": {"Ir": [2.35, 2.35, 2.35, 2.79, 2.79, 2.79, 2.79, 2.79, 2.79]}, "guest_Voronoi_volume_A3": 14.2, "largest_move_of_the_host_A": 0.06, "guest_Bader_charge_e": -0.66, "guest_Hirshfeld_moment_muB": 0.0}, "PBEsol": {"guest_Hirshfeld_moment_muB": 0.0}, "RPBE": {"guest_Hirshfeld_moment_muB": 0.0}}], "at_the_interface": [{"form": "interstitial, 1.0 Å from the plane, towards the TaN", "such_places_per_nm2": 0.98, "r²SCAN": {"nearest_site_of_the_clean_cell_A": 1.82, "guest_to_neighbours_A": {"Ta": [2.05, 2.05, 2.05], "N": [2.43, 2.43, 2.43]}, "guest_Voronoi_volume_A3": 11.4, "largest_move_of_the_host_A": 0.23, "guest_Bader_charge_e": -0.79, "guest_Hirshfeld_moment_muB": 0.0, "segregation_energy_eV": -4.25}, "PBEsol": {"guest_Hirshfeld_moment_muB": 0.0}, "RPBE": {"guest_Hirshfeld_moment_muB": 0.0}}, {"form": "interstitial, 1.1 Å from the plane, towards the TaN", "such_places_per_nm2": 2.93, "r²SCAN": {"nearest_site_of_the_clean_cell_A": 1.63, "guest_to_neighbours_A": {"Ta": [2.02, 2.03, 2.03], "N": [2.36, 2.4, 2.46], "Ir": [2.72, 2.86, 3.16, 3.31]}, "guest_Voronoi_volume_A3": 11.0, "largest_move_of_the_host_A": 0.41, "guest_Bader_charge_e": -0.79, "guest_Hirshfeld_moment_muB": 0.0, "segregation_energy_eV": -3.46}}, {"form": "interstitial, 1.0 Å from the plane, towards the TaN", "such_places_per_nm2": 2.93, "r²SCAN": {"nearest_site_of_the_clean_cell_A": 1.53, "guest_to_neighbours_A": {"Ta": [2.03, 2.03, 2.05], "N": [2.42, 2.42, 2.44], "Ir": [2.67, 2.91, 3.09]}, "guest_Voronoi_volume_A3": 11.3, "largest_move_of_the_host_A": 0.51, "guest_Bader_charge_e": -0.79, "guest_Hirshfeld_moment_muB": 0.0, "segregation_energy_eV": -3.36}}, {"form": "interstitial, 1.3 Å from the plane, towards the TaN", "such_places_per_nm2": 2.93, "r²SCAN": {"nearest_site_of_the_clean_cell_A": 1.65, "guest_to_neighbours_A": {"Ta": [1.98, 1.99, 2.0], "N": [2.26, 2.35, 2.38]}, "guest_Voronoi_volume_A3": 10.2, "largest_move_of_the_host_A": 0.37, "guest_Bader_charge_e": -0.78, "guest_Hirshfeld_moment_muB": 0.0, "segregation_energy_eV": -2.73}}, {"form": "off its site, 0.5 Å from the plane, towards the TaN, with one Ir site left empty 1.7 Å away", "such_places_per_nm2": 2.93, "r²SCAN": {"site_without_the_guest": {"neighbours": "9 Ir at a mean 2.75 Å and 3 Ta at a mean 2.85 Å", "Voronoi_volume_A3": 14.9}, "guest_off_that_site_A": 1.66, "guest_to_neighbours_A": {"Ta": [2.03, 2.04, 2.11], "N": [2.7, 2.71, 2.77]}, "guest_Voronoi_volume_A3": 14.7, "largest_move_of_the_host_A": 0.28, "guest_Bader_charge_e": -0.8, "guest_Hirshfeld_moment_muB": 0.0, "segregation_energy_eV": -2.71}}, {"form": "interstitial, 1.1 Å from the plane, towards the TaN", "such_places_per_nm2": 2.93, "r²SCAN": {"nearest_site_of_the_clean_cell_A": 1.59, "guest_to_neighbours_A": {"Ta": [2.01, 2.01, 2.02], "N": [2.32, 2.4, 2.47], "Ir": [2.57, 3.13, 3.19]}, "guest_Voronoi_volume_A3": 10.8, "largest_move_of_the_host_A": 0.45, "guest_Bader_charge_e": -0.79, "guest_Hirshfeld_moment_muB": 0.0, "segregation_energy_eV": -2.7}}], "lowest_form": {"segregation_energy_eV": {"r²SCAN": -4.25, "PBEsol": -4.11, "RPBE": -3.83}, "agreement": "The methods agree on the sign. In r²SCAN, PBEsol and RPBE the interface binds the guest. They span 0.42 eV, or 10% of the largest."}, "cohesion": {"method": "The cell is parted between its two materials by 13 Å of vacuum, with a dipole correction, and relaxed. The change in the work of separation is the guest's energy on the faces less that in its lowest form at the interface (Rice and Wang's measure), so a positive one strengthens it and a negative one embrittles it. This is ideal brittle parting, with no plasticity, and it matters only as far as the guest gathers there. r²SCAN relaxed 3 of the potential's forms on the faces. The two materials stay joined at the cell's second interface.", "lab_check": "This sort missed its lab check, of the sign of a guest's effect on adhesion. With the guest in the lowest form that counted on either face, r²SCAN (in some cases r²SCAN+rVV10) had the right sign in 12 of 13 cases where it lowers a measured adhesion, and in 6 of 11 where it raises one (3 of 11 before we found values on oxides' faces unsound, and stopped counting them). With the guest kept on the wire's face those were 9 of 13 and 9 of 11. Most of the measurements are loose, and a bare face can be far more reactive than a real one.", "doubts": ["Some of these results are doubtful; see the notes after them."], "with_the_guest_on_the_face_of_the_wire": {"form": "added, 2.0 Å beyond the outermost plane of the face of Ir", "r²SCAN": {"guest_to_neighbours_A": {"Ir": [1.94]}, "largest_move_of_the_host_A": 0.07, "guest_Bader_charge_e": -0.6, "guest_Hirshfeld_moment_muB": 0.0, "change_in_work_function_eV": 0.35, "segregation_energy_eV": -4.35}, "PBEsol": {"guest_Hirshfeld_moment_muB": 0.0}, "RPBE": {"guest_Hirshfeld_moment_muB": 0.0}, "change_in_work_of_separation_eV_per_guest": {"r²SCAN": -0.1, "PBEsol": -0.38, "RPBE": -0.51}, "at_this_coverage": {"r²SCAN": {"J_m2": -0.02, "percent_of_the_clean_work": -0.3}}, "agreement": "The methods agree on the sign. In r²SCAN, PBEsol and RPBE it lowers the work of this parting, which isn't the easiest. They span 0.41 eV, or 80% of the largest."}, "with_the_guest_on_the_face_of_the_other_material": {"form": "added, 1.3 Å beyond the outermost plane of the face of TaN", "r²SCAN": {"guest_to_neighbours_A": {"Ta": [2.21, 2.21, 2.21], "N": [2.73]}, "largest_move_of_the_host_A": 0.05, "guest_Bader_charge_e": -0.78, "guest_Hirshfeld_moment_muB": 0.03, "change_in_work_function_eV": -0.07, "segregation_energy_eV": -7.06}, "PBEsol": {"guest_Hirshfeld_moment_muB": 0.0}, "RPBE": {"guest_Hirshfeld_moment_muB": 0.0}, "change_in_work_of_separation_eV_per_guest": {"r²SCAN": -2.81, "PBEsol": -2.97, "RPBE": -2.91}, "at_this_coverage": {"r²SCAN": {"J_m2": -0.44, "percent_of_the_clean_work": -7.2}}, "agreement": "The methods agree on the sign. In r²SCAN, PBEsol and RPBE it lowers the work of separation of the interface. They span 0.16 eV, or 5% of the largest."}, "notes_on_the_results": {"doubts": ["In r²SCAN, on the faces, the cell without the guest is magnetic, which may be an artefact.", "The clean Ir parts more easily within itself, so this isn't where the joint would break, and its own atoms may also gain by staying on the other face."]}}, "structure": {"about": "The lowest form at the interface, relaxed in r²SCAN, in Å, from the guest outwards. The interface is normal to z.", "cell": [[10.875, 0.0, 0.0], [-5.437, 9.418, 0.0], [-5.437, 3.139, 24.319]], "atoms": "F 0.00 0.00 0.00; Ta 1.37 1.52 0.05; Ta -2.00 0.43 0.05; Ta 0.63 -1.95 0.05; N 1.76 -0.52 1.59; N -0.43 1.79 1.59; N -1.33 -1.27 1.59; Ir -0.07 -1.57 -2.39; Ir 1.39 0.73 -2.39; Ir -1.33 0.84 -2.39; Ta 1.25 1.21 2.95; Ta 0.42 -1.69 2.95; Ta -1.67 0.48 2.95; Ta 3.35 -0.89 0.12; Ta -2.45 -2.46 0.12; Ta -0.91 3.35 0.12; Ir 2.62 -1.63 -2.17; Ir 0.10 3.08 -2.17; Ir -2.72 -1.45 -2.17; N 2.53 2.46 1.59; N 0.86 -3.42 1.59; N -3.39 0.96 1.59; Ir 1.21 -3.89 -2.06; Ir -3.97 0.90 -2.06; Ir 2.76 2.99 -2.06; Ta 3.35 -0.96 2.98; Ta -0.84 3.39 2.98; Ta -2.51 -2.42 2.98; Ta 4.18 2.02 0.14; Ta -0.35 -4.63 0.14; Ta -3.84 2.61 0.14; Ir -1.45 -3.95 -2.12; Ir 4.14 0.72 -2.12; Ir -2.69 3.23 -2.12; N 1.67 -0.48 4.40; N -0.42 1.68 4.40; N -1.25 -1.21 4.40; Ta 2.62 -3.95 0.10; Ta -4.73 -0.29 0.10; Ta 2.11 4.25 0.10; Ir 1.35 -0.83 -4.52; Ir -1.40 -0.76 -4.52; Ir 0.04 1.59 -4.52; N 4.60 0.27 1.60; N -2.53 3.85 1.60; N 3.78 -2.66 1.56; N -2.07 -4.11 1.60; N 0.41 4.60 1.56; N -4.19 -1.95 1.56; Ir -0.04 -3.17 -4.47; Ir 2.76 1.55 -4.47; Ir -2.72 1.62 -4.47; Ta 2.09 4.11 2.98; Ta 2.52 -3.87 2.98; Ta -4.61 -0.25 2.98; Ta -3.77 2.65 2.99; N 2.49 2.42 4.41; N 0.85 -3.37 4.41; N -3.34 0.95 4.41; Ir 5.40 -1.59 -2.16; Ir -2.74 -3.11 -4.43; Ir 4.06 -0.82 -4.44; Ir -1.32 3.93 -4.44; Ta 1.24 1.21 5.84; Ta 0.43 -1.69 5.84; Ir 4.11 -3.94 -2.16; Ta -1.67 0.47 5.84; Ir 2.72 -3.17 -4.45; Ir -4.10 -0.77 -4.45; Ir 1.38 3.94 -4.45; Ta 5.44 -3.14 0.09; N 4.60 0.24 4.42; N 3.77 -2.65 4.41; N 0.41 4.59 4.41; N -2.51 3.86 4.42; N -2.09 -4.11 4.42; N -4.18 -1.94 4.41; N -5.44 3.14 1.63; Ir -5.44 3.14 -2.02; Ir 0.00 0.00 -6.70; Ta 3.35 -0.95 5.84; Ta -0.85 3.38 5.84; Ta -2.50 -2.42 5.84; Ta 5.44 -3.14 2.97; Ir -5.43 1.57 -4.40; Ir -4.08 3.93 -4.40; Ir 2.72 0.00 -6.68; Ir -1.36 -2.35 -6.68; Ir -1.36 2.36 -6.68; Ir 1.36 -2.38 -6.68; Ir 1.38 2.37 -6.68; Ir -2.74 0.02 -6.68; Ta -3.77 2.65 5.83; Ta 2.08 4.11 5.84; Ta 2.51 -3.86 5.84; Ta -4.60 -0.25 5.84; N 1.68 -0.44 7.27; N -1.22 -1.24 7.27; N -0.46 1.68 7.27; Ta -6.69 1.94 2.99; N -5.44 3.14 4.41; Ir 5.44 -3.14 -4.46; N 2.50 2.45 7.23; N 0.87 -3.39 7.23; N -3.37 0.95 7.23; Ir 6.79 -3.89 -2.16; Ir 4.07 -2.36 -6.65; Ir 0.00 -4.72 -6.64; Ir 4.09 2.36 -6.64; Ir -4.09 2.36 -6.64; Ta -5.85 4.83 2.99; N -2.54 3.85 7.22; Ta 5.44 -3.14 5.84; Ir 5.42 0.02 -6.65; Ir 2.71 -4.73 -6.65; N 3.77 -2.64 7.26; N 0.40 4.59 7.26; N -4.18 -1.94 7.26; Ta 1.22 1.35 8.71; Ta 0.56 -1.74 8.71; Ta -1.78 0.39 8.71; Ir -6.80 3.92 -4.40; Ir 0.01 -1.58 -8.89; Ir 1.36 0.80 -8.89; Ir -1.37 0.78 -8.89; Ta -6.70 1.94 5.83; Ta 3.36 -0.85 8.71; Ta -0.94 3.34 8.71; Ta -2.42 -2.49 8.71; Ir 2.72 -1.55 -8.87; Ir -2.70 -1.59 -8.87; Ir -0.02 3.13 -8.87; N -5.44 3.14 7.21; Ta -5.85 4.83 5.83; N -6.27 0.27 7.22; Ir 6.79 -2.34 -6.65; Ir 1.36 -3.93 -8.87; Ir -4.09 0.79 -8.87; Ir 2.72 3.15 -8.88; Ir 5.45 -4.71 -6.65; Ir -1.34 -3.94 -8.88; Ir 4.08 0.81 -8.88; Ir -2.74 3.13 -8.88; Ta -3.83 2.60 8.69; Ta -4.67 -0.25 8.71; Ir 4.07 -3.93 -8.84; Ir 5.44 -1.56 -8.84; Ta -2.88 5.50 8.71; Ta 5.44 -3.14 8.70; Ir -5.44 3.14 -8.90; Ta -6.71 2.02 8.69; Ir -0.03 1.56 -11.10; Ir -1.33 -0.81 -11.10; Ir 1.36 -0.75 -11.10; Ir 1.38 0.67 11.12; Ir -1.27 0.86 11.12; Ir -0.11 -1.53 11.12; Ir 2.66 -1.67 10.98; Ir 0.11 3.14 10.98; Ir -2.78 -1.47 10.98; Ta -5.77 4.80 8.69; Ir 2.69 1.59 -11.10; Ir 0.03 -3.12 -11.10; Ir -2.72 1.54 -11.10; Ir 8.17 -4.70 -6.65; Ir -3.94 0.89 10.90; N -7.50 5.29 7.22; Ir -2.68 3.26 10.93; Ir 2.73 -3.09 -11.07; Ir 4.09 -0.73 -11.06; Ir 6.80 -3.93 -8.84; Ir -1.32 5.51 10.93; Ir -5.45 -1.61 10.93; Ir 1.35 -5.47 -11.11; Ir 5.46 1.57 -11.11; Ir -5.44 3.14 10.85; Ir 5.44 -3.14 -11.00; Ir -6.71 0.68 10.93; Ir -4.24 5.56 10.90; Ir 4.02 -5.51 -11.06; Ir 6.83 -0.82 -11.07; Ta -8.76 4.17 8.71; Ir -8.13 2.97 10.90; Ir -6.93 5.47 10.93; Ir 6.74 -5.51 -11.07; Ir 8.19 -3.18 -11.06; Ir -9.55 5.53 10.93; Ir 9.50 -5.51 -11.11"}, "run_times": ["relaxations with the learned potential PET-MAD, which propose the guest's sites, 3 runs (108 to 187 atoms): 100 to 409 s each on 16 vCPUs (Intel Xeon).", "r²SCAN relaxation, 5 runs (108 to 109 atoms): 135 to 604 s each on 8 vCPUs (AMD EPYC).", "r²SCAN single point, with a search for lower electronic states, in the DFT code (108 atoms): 302 s on 16 vCPUs (AMD EPYC).", "r²SCAN single point, with a search for lower electronic states, in the DFT code (108 atoms): 50 s on one H100.", "PBEsol stresses of the perfect crystal, for its lattice, in the DFT code (1 atoms): 5 s on 16 vCPUs (AMD EPYC).", "PBEsol single point, with a search for lower electronic states, in the DFT code, 7 runs (108 to 188 atoms): 22 to 85 s each on one H200.", "RPBE stresses of the perfect crystal, for its lattice, in the DFT code (1 atoms): 5 s on 16 vCPUs (AMD EPYC).", "RPBE single point, with a search for lower electronic states, in the DFT code, 6 runs (108 to 188 atoms): 25 to 199 s each on one H200.", "RPBE single point, with a search for lower electronic states, in the DFT code (108 atoms): 30 s on one H100.", "r²SCAN relaxation, 8 runs (187 to 188 atoms): 408 to 741 s each on 16 vCPUs (AMD EPYC, Intel Xeon).", "r²SCAN single point, with a search for lower electronic states, in the DFT code (187 atoms): 1,683 s on 32 vCPUs (AMD EPYC).", "r²SCAN relaxation, 6 runs (187 to 188 atoms): 20 to 86 s each on one H200.", "r²SCAN single point, with a search for lower electronic states, in the DFT code, 10 runs (187 to 188 atoms): 96 to 311 s each on one H200.", "PBEsol single point, with a search for lower electronic states, in the DFT code (187 atoms): 1,574 s on 16 vCPUs (AMD EPYC).", "RPBE single point, with a search for lower electronic states, in the DFT code (187 atoms): 1,773 s on 16 vCPUs (AMD EPYC)."]}